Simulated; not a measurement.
{"formula": "Tl2MoCl6", "space_group": "I4/mmm", "property": "orbital make-up of the electronic states", "method": {"name": "r²SCAN+U+rVV10 (U = 2.7 eV on Mo), with Löwdin's projections of the states", "program": "our DFT code", "known_error": "In our tests on eleven compounds of Cr to Ni, VASP's U, which acts on other orbitals than our DFT code's, gave the d states 1 to 9 points more of the valence edge, in one made the lowest empty state another band's, and moved the d states' centre up by up to 0.4 eV and the anion's p down by up to 0.6 in the five where those were compared, while another choice of orbitals often changes a share by 10 to 60% of itself."}, "notes": ["Our DFT code projects the states on free atoms' orbitals, made orthogonal by Löwdin's method, and our own script averages over energy, so counts and shares are approximate.", "A shell's centre is the mean energy of the middle 80% of its filled states, over all its element's atoms, and its marks are the means around their 10% and 90% points. Its count includes its share of the bonds, so a formally empty shell has one too.", "Energies are from the valence-band top, and states are counted down to −17 eV. A shell may have gaps between its marks, so its centre is a mean and needn't be a level. Weight in a distant band can pull a mark far out, and the centre too.", "The U lowers the filled states of the shell that it acts on and raises the empty ones, so these figures depend on its size.", "The shares of the highest filled and the lowest empty state are means over any states that are degenerate with them. Those within 0.3 eV can differ, since a flatter band nearby can outweigh that state.", "The rest of the states lies in shells that aren't named, such as most elements' outer s, or in no orbital, as between the atoms. Most metals' empty p shells aren't projected on, so their neighbours' counts and shares take in part of that weight.", "These states are calculated without spin–orbit coupling, which would split Tl 6p.", "The remaining notes are on the crystal's structure and ground state.", "r²SCAN+U+rVV10 can choose the wrong magnetic order, or give one to a crystal that really has none.", "With a U, an order of the d orbitals can distort a crystal far more than it really does."], "caution": "The crystal's structure or ground state is in some doubt; see the notes after the results.", "values": {"filled_shells": {"Tl 6s": {"electrons_per_atom": 2.0, "centre_eV": -3.14, "lower_mark_eV": -4.8, "upper_mark_eV": -0.9}, "Tl 6p": {"electrons_per_atom": 0.7, "centre_eV": null, "lower_mark_eV": null, "upper_mark_eV": -1.1}, "Mo 4d": {"electrons_per_atom": 4.4, "centre_eV": null, "lower_mark_eV": null, "upper_mark_eV": -0.4}, "Cl 3p": {"electrons_per_atom": 5.4, "centre_eV": -2.24, "lower_mark_eV": -4.2, "upper_mark_eV": -0.9}}, "shares_within_0.3_eV_of_the_valence_band_top_percent": {"Cl 3p": 56, "Mo 4d": 32, "Tl 6s": 8, "Tl 6p": 3, "the rest": 1}, "shares_within_0.3_eV_of_the_conduction_band_bottom_percent": {"Mo 4d": 70, "Cl 3p": 24, "Tl 6p": 4, "Tl 6s": 1, "the rest": 2}, "shares_of_the_highest_filled_state_percent": {"Cl 3p": 59, "Mo 4d": 28, "Tl 6s": 12, "the rest": 1}, "shares_of_the_lowest_empty_state_percent": {"Mo 4d": 73, "Cl 3p": 19, "Tl 6p": 6, "Tl 6s": 1, "the rest": 2}}, "structure": {"cell": {"a": 6.79, "c": 10.158}, "sites": [["Tl", "4d", 0, 0.5, 0.25], ["Mo", "2a", 0, 0, 0], ["Cl", "4e", 0, 0, 0.2392], ["Cl", "8h", 0.247, 0.247, 0]], "relaxed_in": "r²SCAN+U+rVV10 (U = 2.7 eV on Mo)", "starting_structure": "a calculated one from the Materials Project"}, "ground_state": {"method": "r²SCAN+U+rVV10", "program": "our DFT code", "energy_above_hull_meV_per_atom": 0, "magnetic_order": "antiferromagnetic"}, "notes_on_the_results": {"notes": ["Part of Tl 6p lies far down, among the s bands, which pull its lower mark down to −14.8 eV, and can pull its centre too, which comes out at −5.26 eV, so neither is given as a value.", "Part of Mo 4d lies far down, among the s bands, which pull its lower mark down to −8.2 eV, and can pull its centre too, which comes out at −3.41 eV, so neither is given as a value.", "The remaining notes are on the crystal's structure and ground state.", "The crystal's relaxation began in space group Fm-3m with 9 atoms in the primitive cell, and didn't keep that symmetry.", "The electrons with a U may settle in several states, and this is the lowest that a search found in this cell.", "The gap in r²SCAN+U+rVV10 may be too narrow, but a U on Mo or W can also open a gap in a crystal that is really a metal."]}, "run_times": {"this_property": ["Our DFT code, r²SCAN+U+rVV10 single point with density of states (18 atoms, 75 k-points, 384-point k-mesh for the density of states, spin-polarised): 54 s on 16 vCPUs (AMD EPYC)."]}}